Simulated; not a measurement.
{"material": "Fm-3m LaH₂(111) on I4/mmm TiAl₃(101)", "family": "joints between two conductors", "design": {"substrate": "TiAl3", "film": "LaH2", "fit": 1}, "method": "One abrupt interface between two stoichiometric slabs in vacuum, at 0 K, with the film strained to the substrate. Indices are on the axes of each space group's standard setting. Each crystal was relaxed beforehand in r²SCAN+rVV10 in VASP. The learned potential PET-MAD ranked its faces and endings, and with D3 chose the arrangement, and but for magnetic metals and some other magnets set the film's thinning and inner displacements and each slab's far face, which DFT holds as they are. r²SCAN+rVV10 in our DFT code (PAW, 480 eV, dipole correction) relaxed up to 6 Å on each side of the interface, and the same atoms of each slab alone, for up to three pairs of endings. The values are those of the pair with the highest work of separation less the cost of its two cuts, which is the potential's less what the bare slabs gain in DFT.", "check_against_measurements": {"summary": "The works were compared with published values for 30 pairs. The 6 pairs of solid elements, whose values rest on estimated surface energies, were 0.27 J/m² off (root mean square), but the 24 of a metal on a carbide, nitride or boride, mostly measured as liquid drops and then raised by 28% (the median by which the solid metals' calculated surface energies exceed their liquids' measured surface tensions), were 1.3 J/m² too high on average, and their differences hardly beat predicting none (1.15 against 1.26 J/m²). The work functions of 41 faces, nearly all of elements, were 0.31 eV off, and 0.11 eV too low on average. Works between other compounds, and the distance, are unchecked. About a fifth of the library was added after this comparison: most of its magnets, ordered alloys and semimetals, every crystal of over 24 atoms, and those with Pr, Nd or a noble gas.", "properties": {"work of separation": {"bar": "missed, with an error in a change of 1.18 J/m², against a bar of 0.45 and 1.44 for predicting no change", "least_change_taken_as_resolved": "1.45 J/m²"}, "contact potential": {"bar": "missed, with an error in a change of 0.41 eV, against a bar of 0.30 and 0.82 for predicting no change", "least_change_taken_as_resolved": "0.45 eV"}}}, "warnings": ["Nothing tests how far the two crystals would react in time, or whether this interface could be grown. Other faces, endings or oxygen contents can give very different values."], "caution": "Some of these results are doubtful; see the notes after them.", "substrate": {"formula": "TiAl3", "space_group": "I4/mmm", "lattice_lengths_A": [3.816, 3.816, 8.548], "face": "(101)", "cells_in_the_ending": 1, "outer_planes_before_relaxing": "Al, Ti at 0.9 Å, Al at 1.7 Å, Al at 2.6 Å", "on_the_relaxed_bare_face": "each element's outermost atom lies at a depth of 0.0 Å for Al and 0.8 Å for Ti", "bare_work_function_eV": 4.46}, "film": {"formula": "LaH2", "space_group": "Fm-3m", "lattice_lengths_A": [5.651, 5.651, 5.651], "face": "(111)", "cells_in_the_ending": 1, "outer_planes_before_relaxing": "H, La at 0.8 Å, H at 1.6 Å", "on_the_relaxed_bare_face": "each element's outermost atom lies at a depth of 0.0 Å for H and 0.9 Å for La", "note": "The lattice lengths are the unstrained crystal's, and the bare levels the strained film's.", "bare_work_function_eV": 2.59}, "fit": "9 cells of LaH₂(111) on 7 of TiAl₃(101), with [1-32] along [15-1], in 125.0 Å² and 220 atoms; the film is strained by +2.2% and −1.7% in the plane and +0.1% along its normal", "values": {"work_of_separation_J_per_m2": 2.1, "shortest_distance_across_A": 1.88, "contact_potential_eV": -1.88}, "standard_errors": {}, "definitions": {"work_of_separation_J_per_m2": "The energy to part the interface into two relaxed slabs, with the film still strained.", "shortest_distance_across_A": "The shortest distance between an atom of the substrate and one of the film.", "contact_potential_eV": "The film's work function less the substrate's, on the bare faces that join."}, "search": ["the learned potential PET-MAD, with D3's dispersion, relaxed 32 placings of 2 pairs of endings, and has a work of separation of 2.06 J/m² for this one", "TiAl₃ ends, before relaxing and in one cell of its face, in Al, Ti at 0.9 Å, Al at 1.7 Å, Al at 2.6 Å", "LaH₂ ends, before relaxing and in one cell of its face, in H, La at 0.8 Å, H at 1.6 Å"], "other_endings": ["in the same DFT with TiAl₃ ending in Al, Al at 0.9 Å, Ti at 1.7 Å, Al at 2.6 Å, which ranks 0.48 J/m² behind: contact potential −1.48 eV and work of separation 1.62 J/m², with a bare work function of 4.07 eV for TiAl₃ and H–Al nearest across (its joined cell's furthest atom, of H, moved 1.95 Å; less sure, for a rearranged joined cell)"], "bonding": "shortest distance across 1.88 Å (H–Al, the film's atom first); contacts within 1.17 times their covalent radii and 0.7 Å of both atoms' shortest: H–Ti 4.8 per nm² at 1.94–2.07 Å, La–Al 8.0 per nm² at 3.02–3.74 Å, La–Ti 0.8 per nm² at 3.33 Å", "structure": {"cell_A": [[-9.539, 4.681, 0.0], [-7.631, -9.361, 0.0], [0.0, 0.0, 40.32]], "symbols": "Al Al Ti Al Al Al Ti Al Al Al Ti Al Al Al Ti Al Al Al Ti Al Al Al Ti Al Al Al Ti Al Al Al Ti Al Al Al Ti Al Al Al Ti Al Al Al Ti Al Al Al Ti Al Al Al Ti Al Al Al Ti Al Al Al Ti Al Al Al Ti Al Al Al Ti Al Al Al Ti Al Al Al Ti Al Al Al Ti Al Al Al Ti Al Al Al Ti Al Al Al Ti Al Al Al Ti Al Al Al Ti Al Al Al Ti Al Al Al Ti Al Al Al Ti Al H La H H La H H La H H La H H La H H La H H La H H La H H La H H La H H La H H La H H La H H La H H La H H La H H La H H La H H La H H La H H La H H La H H La H H La H H La H H La H H La H H La H H La H H La H H La H H La H H La H H La H H La H H La H", "substrate_atoms": 112, "positions_from_the_learned_potential_A": [[-11.45, -1.14, 7.34], [-9.54, -2.82, 8.08], [-11.45, -4.67, 8.92], [-11.45, -1.95, 9.85], [-9.54, -3.9, 10.69], [-9.54, -1.16, 11.55], [-11.45, -3.11, 12.42], [-11.45, -0.38, 13.29], [-9.54, -2.33, 14.16], [-11.46, -4.28, 15.04], [-11.43, -1.56, 15.88], [-9.54, -3.51, 16.8], [-9.5, -0.79, 17.59], [-11.45, -2.79, 18.56], [-13.46, -4.66, 19.48], [-9.44, -1.9, 20.03], [-9.54, 3.54, 7.34], [-7.63, 1.86, 8.08], [-9.54, 0.01, 8.92], [-9.54, 2.73, 9.85], [-7.63, 0.78, 10.69], [-7.63, 3.52, 11.55], [-9.54, 1.57, 12.42], [-9.54, 4.3, 13.29], [-7.63, 2.35, 14.16], [-9.53, 0.39, 14.99], [-9.52, 3.12, 15.86], [-7.63, 1.15, 16.74], [-15.31, -5.44, 17.66], [-9.54, 1.87, 18.46], [-11.37, -0.07, 19.38], [-7.87, 2.72, 20.19], [-7.63, -1.14, 7.34], [-5.73, -2.82, 8.08], [-7.63, -4.67, 8.92], [-7.63, -1.95, 9.85], [-5.73, -3.9, 10.69], [-5.73, -1.16, 11.55], [-7.63, -3.11, 12.42], [-7.63, -0.38, 13.29], [-5.72, -2.33, 14.16], [-7.64, -4.28, 15.01], [-7.62, -1.56, 15.87], [-5.71, -3.52, 16.74], [-5.69, -0.8, 17.58], [-7.56, -2.8, 18.53], [-9.61, -4.69, 19.43], [-5.51, -2.0, 20.05], [-13.36, -5.82, 7.34], [-3.82, 1.86, 8.08], [-5.73, 0.01, 8.92], [-5.73, 2.73, 9.85], [-3.82, 0.78, 10.69], [-11.45, -5.84, 11.55], [-5.72, 1.57, 12.42], [-13.35, -5.06, 13.29], [-11.45, -7.01, 14.16], [-5.72, 0.4, 15.0], [-13.38, -6.23, 15.9], [-3.82, 1.18, 16.75], [-11.51, -5.43, 17.65], [-5.81, 1.91, 18.47], [-7.51, -0.11, 19.4], [-11.71, -6.68, 20.12], [-3.82, -1.14, 7.34], [-11.45, 1.86, 8.08], [-3.82, -4.67, 8.92], [-3.82, -1.95, 9.85], [-11.45, 0.78, 10.69], [-1.91, -1.16, 11.55], [-3.82, -3.11, 12.42], [-3.82, -0.38, 13.29], [-1.91, -2.33, 14.16], [-3.81, -4.28, 15.0], [-3.79, -1.55, 15.87], [-11.41, 1.14, 16.72], [-1.86, -0.8, 17.58], [-3.73, -2.82, 18.42], [-5.68, -4.7, 19.37], [-1.9, -1.98, 20.09], [-9.54, -5.82, 7.34], [-7.63, -7.5, 8.08], [-1.91, 0.01, 8.92], [-9.54, -6.63, 9.85], [-7.63, -8.59, 10.69], [-7.63, -5.84, 11.55], [-9.54, -7.79, 12.42], [-9.54, -5.06, 13.29], [-7.63, -7.01, 14.16], [-1.9, 0.41, 15.01], [-9.56, -6.22, 15.89], [-7.65, -8.16, 16.79], [-7.65, -5.4, 17.58], [-9.62, -7.4, 18.54], [-3.74, -0.06, 19.27], [-7.69, -6.41, 19.99], [-5.73, -5.82, 7.34], [-13.36, -2.82, 8.08], [-15.26, -4.67, 8.92], [-5.73, -6.63, 9.85], [-13.36, -3.9, 10.69], [-13.36, -1.16, 11.55], [-15.26, -3.11, 12.42], [-5.72, -5.06, 13.29], [-13.35, -2.33, 14.16], [-15.27, -4.27, 15.04], [-5.73, -6.23, 15.88], [-13.38, -3.5, 16.8], [-13.33, -0.76, 17.57], [-15.29, -2.74, 18.55], [-7.72, -9.26, 19.43], [-13.33, -1.79, 20.02], [-15.87, -4.72, 32.98], [-14.02, -6.09, 32.09], [-8.55, 2.42, 31.38], [-14.01, -6.09, 29.74], [-8.55, 2.43, 28.9], [-15.8, -4.66, 28.09], [-8.55, 2.42, 26.45], [-15.79, -4.65, 25.7], [-13.93, -6.03, 25.02], [-15.75, -4.69, 23.31], [-13.83, -6.06, 22.63], [-8.35, 2.55, 22.0], [-10.78, 1.53, 32.98], [-8.93, 0.15, 32.09], [-11.09, -0.7, 31.38], [-8.92, 0.15, 29.74], [-11.09, -0.69, 28.9], [-10.71, 1.58, 28.09], [-11.1, -0.7, 26.45], [-10.74, 1.55, 25.66], [-8.87, 0.2, 24.83], [-10.8, 1.53, 23.25], [-8.98, 0.31, 22.3], [-11.17, -0.47, 21.34], [-2.72, 0.49, 32.98], [-0.87, -0.89, 32.09], [-3.03, -1.74, 31.38], [-0.87, -0.89, 29.74], [-3.04, -1.73, 28.9], [-2.66, 0.54, 28.09], [-3.04, -1.74, 26.45], [-2.67, 0.55, 25.69], [-0.8, -0.84, 25.04], [-2.64, 0.58, 23.28], [-0.79, -0.86, 22.63], [-3.11, -1.68, 23.44], [-13.32, -1.59, 32.98], [-11.47, -2.97, 32.09], [-13.63, -3.82, 31.38], [-11.47, -2.97, 29.74], [-13.64, -3.81, 28.9], [-13.26, -1.54, 28.09], [-13.64, -3.82, 26.45], [-13.25, -1.55, 25.6], [-11.39, -2.91, 24.75], [-13.25, -1.52, 23.14], [-11.42, -2.96, 22.17], [-13.5, -4.05, 21.39], [-5.27, -2.63, 32.98], [-3.42, -4.01, 32.09], [-5.58, -4.86, 31.38], [-3.41, -4.01, 29.74], [-5.58, -4.85, 28.9], [-5.2, -2.58, 28.09], [-5.58, -4.86, 26.45], [-5.22, -2.59, 25.59], [-3.38, -3.98, 24.78], [-5.43, -2.52, 23.15], [-3.52, -3.85, 22.22], [-5.62, -4.85, 21.36], [-6.75, 1.01, 32.98], [-4.9, -0.37, 32.09], [-7.06, -1.22, 31.38], [-4.9, -0.37, 29.74], [-7.07, -1.21, 28.9], [-6.68, 1.06, 28.09], [-7.07, -1.22, 26.45], [-6.71, 1.04, 25.69], [-4.85, -0.3, 24.92], [-6.74, 1.02, 23.28], [-4.81, -0.2, 22.46], [-7.04, -0.75, 21.25], [-7.81, -5.76, 32.98], [-5.96, -7.13, 32.09], [-8.12, -7.98, 31.38], [-5.96, -7.13, 29.74], [-8.13, -7.97, 28.9], [-7.74, -5.7, 28.09], [-8.13, -7.98, 26.45], [-7.72, -5.7, 25.61], [-5.86, -7.08, 24.78], [-7.62, -5.71, 23.16], [-15.34, -2.56, 22.23], [-7.87, -8.31, 21.27], [-9.3, -2.11, 32.98], [-7.44, -3.49, 32.09], [-9.61, -4.34, 31.38], [-7.44, -3.49, 29.74], [-9.61, -4.33, 28.9], [-9.23, -2.06, 28.09], [-9.61, -4.34, 26.45], [-9.23, -2.07, 25.61], [-7.39, -3.43, 24.73], [-9.29, -2.02, 23.15], [-7.49, -3.43, 22.08], [-9.62, -4.45, 21.4], [-11.84, -5.24, 32.98], [-9.99, -6.61, 32.09], [-4.52, 1.9, 31.38], [-9.98, -6.61, 29.74], [-4.52, 1.91, 28.9], [-11.77, -5.18, 28.09], [-4.52, 1.9, 26.45], [-11.74, -5.17, 25.66], [-9.89, -6.55, 24.86], [-11.6, -5.18, 23.25], [-9.75, -6.67, 22.39], [-4.32, 2.09, 21.9]], "relaxed_positions_A": [[-11.45, -1.14, 7.34], [-9.54, -2.82, 8.08], [-11.45, -4.67, 8.92], [-11.45, -1.95, 9.85], [-9.54, -3.9, 10.69], [-9.54, -1.16, 11.55], [-11.45, -3.11, 12.42], [-11.45, -0.38, 13.29], [-9.54, -2.33, 14.16], [-11.46, -4.28, 15.04], [-11.43, -1.57, 15.91], [-9.54, -3.5, 16.8], [-9.49, -0.77, 17.63], [-11.43, -2.76, 18.57], [-13.46, -4.64, 19.51], [-9.43, -1.91, 20.05], [-9.54, 3.54, 7.34], [-7.63, 1.86, 8.08], [-9.54, 0.01, 8.92], [-9.54, 2.73, 9.85], [-7.63, 0.78, 10.69], [-7.63, 3.52, 11.55], [-9.54, 1.57, 12.42], [-9.54, 4.3, 13.29], [-7.63, 2.35, 14.16], [-9.52, 0.39, 15.02], [-9.53, 3.13, 15.89], [-7.62, 1.17, 16.76], [-15.3, -5.43, 17.67], [-9.53, 1.89, 18.47], [-11.36, -0.06, 19.43], [-7.89, 2.71, 20.22], [-7.63, -1.14, 7.34], [-5.73, -2.82, 8.08], [-7.63, -4.67, 8.92], [-7.63, -1.95, 9.85], [-5.73, -3.9, 10.69], [-5.73, -1.16, 11.55], [-7.63, -3.11, 12.42], [-7.63, -0.38, 13.29], [-5.72, -2.33, 14.16], [-7.63, -4.28, 15.02], [-7.61, -1.57, 15.89], [-5.7, -3.52, 16.77], [-5.7, -0.78, 17.61], [-7.56, -2.78, 18.54], [-9.6, -4.69, 19.48], [-5.52, -2.0, 20.06], [-13.36, -5.82, 7.34], [-3.82, 1.86, 8.08], [-5.73, 0.01, 8.92], [-5.73, 2.73, 9.85], [-3.82, 0.78, 10.69], [-11.45, -5.84, 11.55], [-5.72, 1.57, 12.42], [-13.35, -5.06, 13.29], [-11.45, -7.01, 14.16], [-5.72, 0.4, 15.02], [-13.38, -6.23, 15.91], [-3.84, 1.19, 16.77], [-11.5, -5.42, 17.67], [-5.8, 1.92, 18.56], [-7.5, -0.09, 19.45], [-11.68, -6.6, 20.15], [-3.82, -1.14, 7.34], [-11.45, 1.86, 8.08], [-3.82, -4.67, 8.92], [-3.82, -1.95, 9.85], [-11.45, 0.78, 10.69], [-1.91, -1.16, 11.55], [-3.82, -3.11, 12.42], [-3.82, -0.38, 13.29], [-1.91, -2.33, 14.16], [-3.81, -4.29, 15.02], [-3.8, -1.56, 15.89], [-11.41, 1.15, 16.73], [-1.88, -0.77, 17.62], [-3.72, -2.81, 18.46], [-5.69, -4.7, 19.43], [-1.88, -1.98, 20.11], [-9.54, -5.82, 7.34], [-7.63, -7.5, 8.08], [-1.91, 0.01, 8.92], [-9.54, -6.63, 9.85], [-7.63, -8.59, 10.69], [-7.63, -5.84, 11.55], [-9.54, -7.79, 12.42], [-9.54, -5.06, 13.29], [-7.63, -7.01, 14.16], [-1.91, 0.41, 15.03], [-9.56, -6.23, 15.92], [-7.65, -8.15, 16.8], [-7.65, -5.39, 17.61], [-9.63, -7.4, 18.58], [-3.76, -0.08, 19.33], [-7.7, -6.48, 20.01], [-5.73, -5.82, 7.34], [-13.36, -2.82, 8.08], [-15.26, -4.67, 8.92], [-5.73, -6.63, 9.85], [-13.36, -3.9, 10.69], [-13.36, -1.16, 11.55], [-15.26, -3.11, 12.42], [-5.72, -5.06, 13.29], [-13.35, -2.33, 14.16], [-15.27, -4.28, 15.04], [-5.73, -6.23, 15.91], [-13.37, -3.49, 16.8], [-13.32, -0.74, 17.61], [-15.28, -2.72, 18.56], [-7.68, -9.28, 19.44], [-13.32, -1.81, 20.03], [-15.89, -4.72, 32.99], [-14.04, -6.09, 32.1], [-8.57, 2.42, 31.38], [-14.03, -6.09, 29.75], [-8.57, 2.42, 28.91], [-15.82, -4.67, 28.1], [-8.57, 2.42, 26.46], [-15.81, -4.64, 25.7], [-13.95, -6.03, 25.03], [-15.73, -4.68, 23.28], [-13.83, -6.05, 22.64], [-8.37, 2.55, 22.05], [-10.8, 1.52, 32.99], [-8.95, 0.15, 32.1], [-11.11, -0.7, 31.38], [-8.95, 0.15, 29.75], [-11.12, -0.7, 28.91], [-10.73, 1.57, 28.1], [-11.12, -0.7, 26.46], [-10.76, 1.54, 25.69], [-8.9, 0.2, 24.83], [-10.8, 1.57, 23.27], [-9.02, 0.31, 22.35], [-11.18, -0.43, 21.36], [-2.75, 0.48, 32.99], [-0.89, -0.89, 32.1], [-3.06, -1.74, 31.38], [-0.89, -0.89, 29.75], [-3.06, -1.74, 28.91], [-2.68, 0.53, 28.1], [-3.06, -1.74, 26.46], [-2.69, 0.54, 25.69], [-0.8, -0.85, 25.06], [-2.64, 0.6, 23.26], [-0.77, -0.82, 22.67], [-3.13, -1.63, 23.59], [-13.34, -1.6, 32.99], [-11.49, -2.97, 32.1], [-13.66, -3.82, 31.38], [-11.49, -2.97, 29.75], [-13.66, -3.82, 28.91], [-13.28, -1.55, 28.1], [-13.66, -3.83, 26.46], [-13.26, -1.57, 25.61], [-11.39, -2.91, 24.74], [-13.24, -1.49, 23.13], [-11.42, -2.98, 22.2], [-13.5, -4.03, 21.38], [-5.29, -2.64, 32.99], [-3.44, -4.01, 32.1], [-5.6, -4.86, 31.38], [-3.43, -4.01, 29.75], [-5.6, -4.86, 28.91], [-5.22, -2.59, 28.1], [-5.61, -4.87, 26.46], [-5.24, -2.58, 25.61], [-3.4, -3.99, 24.76], [-5.45, -2.5, 23.15], [-3.53, -3.81, 22.23], [-5.61, -4.81, 21.38], [-6.77, 1.0, 32.99], [-4.92, -0.37, 32.1], [-7.08, -1.22, 31.38], [-4.92, -0.37, 29.75], [-7.09, -1.22, 28.91], [-6.7, 1.05, 28.1], [-7.09, -1.22, 26.46], [-6.74, 1.04, 25.7], [-4.89, -0.28, 24.91], [-6.75, 1.03, 23.29], [-4.83, -0.19, 22.48], [-7.04, -0.71, 21.28], [-7.83, -5.76, 32.99], [-5.98, -7.13, 32.1], [-8.14, -7.98, 31.38], [-5.98, -7.13, 29.75], [-8.15, -7.98, 28.91], [-7.76, -5.71, 28.1], [-8.15, -7.99, 26.46], [-7.73, -5.72, 25.63], [-5.86, -7.06, 24.77], [-7.61, -5.69, 23.16], [-15.31, -2.51, 22.29], [-7.83, -8.21, 21.2], [-9.32, -2.12, 32.99], [-7.47, -3.49, 32.1], [-9.63, -4.34, 31.38], [-7.46, -3.49, 29.75], [-9.63, -4.34, 28.91], [-9.25, -2.07, 28.1], [-9.63, -4.35, 26.46], [-9.25, -2.08, 25.63], [-7.4, -3.44, 24.72], [-9.3, -2.03, 23.14], [-7.49, -3.43, 22.15], [-9.6, -4.44, 21.41], [-11.86, -5.24, 32.99], [-10.01, -6.61, 32.1], [-4.54, 1.9, 31.38], [-10.01, -6.61, 29.75], [-4.54, 1.9, 28.91], [-11.79, -5.19, 28.1], [-4.55, 1.9, 26.46], [-11.76, -5.17, 25.67], [-9.91, -6.54, 24.88], [-11.59, -5.19, 23.24], [-9.75, -6.65, 22.45], [-4.3, 2.09, 21.88]], "largest_force_eV_per_A": 0.024}, "notes_on_the_results": {"warnings": ["The joined cell has rearranged, moving an atom of H in LaH₂ by 2.0 Å, and another search could end elsewhere."]}, "run_times": ["structure search with the learned potential PET-MAD and D3 (220 atoms): 385 s on 16 vCPUs (AMD EPYC).", "r²SCAN+rVV10 relaxation of a slab in our DFT code, 5 runs (108 to 220 atoms): 31 to 601 s each on 16 vCPUs (AMD EPYC, Intel Xeon).", "r²SCAN+rVV10 single point of a slab in our DFT code, 5 runs (108 to 220 atoms): 53 to 616 s each on 16 vCPUs (AMD EPYC, Intel Xeon)."]}